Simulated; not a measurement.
{"formula": "BaSrH4", "space_group": "P4/mmm", "property": "relaxed structure and formation energy", "method": {"name": "r²SCAN", "program": "dft", "known_error": "On compounds other than oxides and halides in our tests, it missed measured formation enthalpies by 0.06 eV per atom and volumes by 1.6% on average. Its competing phases and elements may have used any of our builds. Put on one zero, their energies agreed within 0.13 meV per atom in nine of ten, but about one magnetic run in fifty ended in another state."}, "notes": ["A learned potential took the relaxation's first steps, and DFT finished it. No distortion of lower symmetry was looked for, except any that an order of spins or orbitals brings, so the crystal may be unstable against one.", "The hull is built from a list of measured and predicted phases of these elements, in the same method. Most of those were relaxed by a learned potential and then loosely by DFT, which in a few left the potential's cell as it was.", "The formation energy leaves out zero-point energy, which matters with so much hydrogen.", "The formation energy is relative to bcc Ba, fcc Sr (ferromagnetic in r²SCAN, unlike the real metal; the moments lower that metal by about 8 meV per Sr atom) and H₂ molecules.", "The gap in r²SCAN is typically 20 to 30% too narrow, by our tests."], "structure": {"cell": {"a": 4.296, "c": 6.144}, "sites": [["Ba", "1a", 0, 0, 0], ["Sr", "1d", 0.5, 0.5, 0.5], ["H", "4i", 0, 0.5, 0.2639]], "relaxed_in": "r²SCAN", "before_relaxation": {"source": "a calculated one from the Alexandria database", "space_group": "P4/mmm", "cell": {"a": 4.28, "c": 6.125}, "sites": [["Ba", "1a", 0, 0, 0], ["Sr", "1d", 0.5, 0.5, 0.5], ["H", "4i", 0, 0.5, 0.265]]}}, "values": {"formation_energy_eV_per_atom": -0.602, "energy_above_hull_meV_per_atom": 47, "cohesive_energy_eV_per_atom": 2.8, "band_gap_eV": 1.12, "gap_is_direct": false, "least_direct_gap_eV": 1.45, "density_g_per_cm3": 3.35, "volume_Å3_per_atom": 18.9, "magnetic_order": "none", "dimensions_of_bonding": 3, "is_polar": false, "nearest_neighbours_Å": {"Sr–H": 2.59, "Ba–H": 2.69}, "neighbours": {"Ba": "8 H at 2.69 Å [BaH₈ cube]", "Sr": "8 H at 2.59 Å [SrH₈ cube]", "H": "2 Sr at 2.59 Å and 2 Ba at 2.69 Å"}, "lowest_mixture_of_other_formulas": [{"formula": "BaH2", "space_group": "Pnma", "share_of_atoms": 0.5, "formation_energy_eV_per_atom": -0.637, "structure_is_from": "the Materials Project"}, {"formula": "SrH2", "space_group": "Pnma", "share_of_atoms": 0.5, "formation_energy_eV_per_atom": -0.661, "structure_is_from": "the Materials Project"}], "energy_above_that_mixture_meV_per_atom": 47}, "notes_on_the_results": {"notes": ["Through its 8 H, Ba shares edges with 4 Ba and 8 Sr. Through its 8 H, Sr shares edges with 8 Ba and 4 Sr.", "Learned potentials relaxed some other structures of this formula and put them higher, and DFT didn't calculate them. The nearest are in space groups Cmc2_1 and Cmcm, and are estimated to lie about 80 and 95 meV per atom higher.", "The relaxed crystal is itself among the listed phases, one from Alexandria.", "No moments survive from a start with parallel spins.", "The band gap is indirect, from Γ to M. The least direct gap lies at Γ."]}, "run_times": {"relaxation_and_ground_state": ["The learned potential PET-MAD, first guess at the structure, which DFT may not use (6 atoms): 13 s on 4 vCPUs (AMD EPYC).", "r²SCAN single point, 2 runs (6 atoms): 8 s (96 k-points, spin-polarised) and 9 s (360 k-points) on 4 vCPUs (Intel Xeon).", "r²SCAN relaxation (6 atoms, 96 k-points, 4 steps): 9 s on 4 vCPUs (Intel Xeon).", "r²SCAN single point with band energies, 3 runs (6 atoms, 96 k-points): from 5 s (bands at 12 k-points) to 9 s (bands at 78 k-points) on 4 vCPUs (Intel Xeon), summing to 21 s.", "Together these used 4.0 vCPU-minutes."]}}